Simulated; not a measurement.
{"title": "an adsorbed WF₄ taking F from the terrace, and leaving as WF₅, on W(110) with 9 F on the cell's terrace", "sort": "a metal adatom's uptake of a ligand, and its desorption", "process": "chemical etching, by neutral molecules or atoms in a vacuum, with no ions, light or solvent", "equation": "*WF₄ + *F → WF₅(g)", "notation": "A star marks an atom or group that is bound to the metal, and (g) one molecule in the gas. The adatom is written with every ligand that touches it, whether or not that also touches the terrace.", "surface": "W(110), with one W adatom as *WF₄, and 9 further F on the terrace in each cell (8.0 per nm²). A learned potential relaxed 240 arrangements, and DFT 3 of the lowest that have just those ligands on the adatom, a further F near it and a whole terrace. The lowest that kept those ligands and the terrace in DFT began the search for paths. But the energies count from a form that r²SCAN+rVV10 puts about 0.33 eV lower. It came from a later check, which compared the minima that DFT had already met with any new ones that a learned potential proposed and DFT relaxed, with the further F at any distance. Another may be lower still.", "series": [{"series": "A metal's adatom takes a ligand from the terrace and desorbs (the element that it takes: F; the atoms of that element that it already has: 4; its other ligands, which are O atoms: 0; the atoms of that element on the cell's terrace: 9)", "what_changes": "the metal and its face", "here": "W on W(110)"}, {"series": "A metal's adatom takes a ligand from the terrace and desorbs (the metal and its face: W on W(110); the element that it takes: F; its other ligands, which are O atoms: 0; the atoms of that element on the cell's terrace: 9)", "what_changes": "the atoms of that element that it already has", "here": 4}, {"series": "A metal's adatom takes a ligand from the terrace and desorbs (the metal and its face: W on W(110); the element that it takes: F; the atoms of that element that it already has: 4; its other ligands, which are O atoms: 0)", "what_changes": "the atoms of that element on the cell's terrace", "here": 9}], "method": {"slab": "The slab was cut from the bulk crystal, with 4 atomic layers. The lowest 2 are held at the bulk's places. For this record DFT relaxed all but the 32 held atoms of the slab's 78 (W₆₅F₁₃), in a periodic cell of 10.95 by 10.95 Å at 109° (1.13 nm²) that is 22.5 Å high.", "dft": "Plane-wave PAW DFT, with a cutoff of 570 eV (around which the plane waves fade out), a 3×3 mesh of k-points centred on Γ, Gaussian smearing of 0.2 eV and a dipole correction. Each gas is one molecule in a box, at the same cutoff. Structures were converged on r²SCAN+rVV10's own forces, to 0.03 eV/Å unless a doubt says otherwise, by our optimiser, in which a learned potential only chooses the next point. Each energy is then a single point with a search for lower electronic states, magnetic ones included. The values in rev-vdW-DF2 and RPBE are such single points on r²SCAN+rVV10's structures, and not those methods' own minima or saddles. RPBE has no dispersion term, so can put a state that dispersion binds, as it does a large adsorbed molecule, far too high.", "search": "Paths were searched with the potential PET-MAD (PET-MAD-S 1.6, learned from r²SCAN without spin), with D3(BJ) added. From 6 choices of reacting atoms it relaxed 386 poses with the bonds half made, tried to climb from 35 of them to saddles, and drove the bonds from 40 other starts, and found 45 paths, repeats included. The choices were of these sorts: with F pulled along the terrace; with F pulled off the terrace. 5 of the lowest paths were then tried in DFT. Each saddle has a negative curvature in DFT, and was followed down on both sides. A lower path, or another reaction altogether, may exist. Beside those counts, a second search from 66 new starts, with another learned potential, offered DFT two further paths. DFT's choice at that stage came from it. A further search with the first potential set a terrace's F down all around the group, and pulled it in from 8 places where it came to rest. That gave no path, or none that looked clearly better, for DFT to follow. The path from those searches leaves out a move of over 1 Å on the terrace. So a learned potential tried 367 hops, turns and uptakes, in search of a whole route, with any minima that the terrace's symmetry or an exchange of like atoms relates taken as one. DFT sized 2 routes, by a few steps of relaxation at new minima, and across the proposed modes of new saddles. The record gives the best that DFT then followed, with each saddle converged and followed down on both sides. Not every saddle's vibrations were calculated, and at those without, only a few directions were tested for a second negative curvature.", "zero_point_terms": "They are harmonic, from the vibrations of 9 atoms at and around the reacting bonds, with all the others held.", "warnings": "The optimiser's points go through the program's interface for dynamics, which can warn of a trajectory's energy whenever the search jumps to an unrelated structure. A real change of electronic state at a given structure shows against its single point, and is then listed as a doubt."}, "known_errors": ["This sort of step hasn't been checked against measurements. In a related check of 14 measured bonds of H, O, Cl and I atoms to metals, r²SCAN+rVV10 overbound by a mean 12% (28% in the four with a halogen), where RPBE erred by 5%.", "In 25 such steps whose site and path were searched again, from other seeds and harder, the barrier moved by a mean 0.09 eV (16%). It fell by 0.1 to 0.2 eV in four, and rose by 0.1 to 0.5 eV in six. ", "Energies are electronic ones, extrapolated to no smearing, with no zero-point, thermal or entropy terms and no spin–orbit coupling. They hold for this slab and coverage, and the slab's size wasn't varied for this case.", "The adatom stands for one that a step edge, an ion or earlier etching has supplied, and the cost of making it isn't included. Real metals often etch through a thicker reacted layer, or as dimers and trimers, which weren't calculated."], "doubts": ["The leaving molecule has an open shell, for which semilocal DFT without spin–orbit coupling is less sure. That bears only on the energies to the gas."], "reacting_bonds": {"mechanism_searched": "The adatom binds one more F, which may also stay bound to the terrace. The path ends at the adsorbed WF₅, if that has a minimum, and the desorption is then given only as an energy.", "bonds_to_form": ["W65–F70"], "bonds_free_to_break_or_stay": ["W53–F70"]}, "outcome": "Two saddles were found on the path. The step's largest rise is from the surface before the step to the products apart. At the path's end the new ligand is on 1 terrace atom.", "values": [{"quantity": "barrier", "definition": "The energy of saddle 2 less that of the surface before the step. It's the path's largest rise from a minimum to a later saddle.", "eV": {"r²SCAN+rVV10": 0.88, "rev-vdW-DF2": 0.9, "RPBE": 0.92}, "agreement": "The slab's 2 methods with dispersion span 0.02 eV, or 2% of r²SCAN+rVV10's value.", "zero_point_term_to_add_eV": {"r²SCAN+rVV10": 0.0}}, {"quantity": "reverse barrier", "definition": "The energy of saddle 2 less that of the path's end. It's the largest such rise on the way back from the path's end, from a minimum that has the new bond, and before any clearly lower one that lacks it.", "eV": {"r²SCAN+rVV10": 0.3, "rev-vdW-DF2": 0.26, "RPBE": 0.3}, "agreement": "The slab's 2 methods with dispersion span 0.04 eV, or 13% of r²SCAN+rVV10's value.", "zero_point_term_to_add_eV": {"r²SCAN+rVV10": -0.01}}, {"quantity": "largest rise", "definition": "Each method's own largest rise from one state to a later one, between the reactants and the products, among the states that it calculated. In r²SCAN+rVV10 it's from the surface before the step to the products apart.", "eV": {"r²SCAN+rVV10": 4.97, "rev-vdW-DF2": 4.07, "RPBE": 2.34}, "agreement": "The slab's 2 methods with dispersion span 0.90 eV, or 18% of r²SCAN+rVV10's value.", "zero_point_term_to_add_eV": {"r²SCAN+rVV10": -0.04}}, {"quantity": "reaction energy", "definition": "The energy of the products apart less that of the surface before the step. It's negative where the step releases energy. The surface after is the lowest of 3 relaxed forms.", "eV": {"r²SCAN+rVV10": 4.97, "rev-vdW-DF2": 4.07, "RPBE": 2.34}, "agreement": "The slab's 2 methods with dispersion agree on the sign, and span 0.90 eV, or 18% of r²SCAN+rVV10's value. RPBE, without dispersion, has the same sign as r²SCAN+rVV10.", "zero_point_term_to_add_eV": {"r²SCAN+rVV10": -0.04}}, {"quantity": "reaction energy before anything leaves", "definition": "The energy of the path's end less that of the surface before the step. The path's end may not be the adsorbed product's lowest form.", "eV": {"r²SCAN+rVV10": 0.59, "rev-vdW-DF2": 0.64, "RPBE": 0.62}, "agreement": "The slab's 2 methods with dispersion agree on the sign, and span 0.05 eV, or 8% of r²SCAN+rVV10's value. RPBE, without dispersion, has the same sign as r²SCAN+rVV10.", "zero_point_term_to_add_eV": {"r²SCAN+rVV10": 0.01}}, {"quantity": "desorption energy of what leaves", "definition": "The energy of the products apart less that of the path's end. It includes the surface's relaxation afterwards, and no barrier to it was searched for. The path's end may not be the adsorbed product's lowest form.", "eV": {"r²SCAN+rVV10": 4.38, "rev-vdW-DF2": 3.43, "RPBE": 1.72}, "agreement": "The slab's 2 methods with dispersion agree on the sign, and span 0.95 eV, or 22% of r²SCAN+rVV10's value. RPBE, without dispersion, has the same sign as r²SCAN+rVV10.", "zero_point_term_to_add_eV": {"r²SCAN+rVV10": -0.05}}], "rate_constants": {"about": "log₁₀ of rates in s⁻¹ over one saddle at one site, by harmonic transition-state theory. Each takes its method's energies, and r²SCAN+rVV10's quantum vibrations of the atoms that the zero-point terms cover, with those under 50 cm⁻¹ raised to that. The spread is that of the methods with dispersion. It isn't the whole error, since tunnelling, other paths, anharmonic motion and the other atoms' entropy are left out. None is given where a barrier is too low for the theory, or from a molecule that the method binds by under 3kT. They haven't been checked against measurements, and aren't rates of growth or etching.", "tables": [{"of": "From the surface before the step over saddle 2. The products lie above this saddle, so the whole step can be far slower.", "rates": [{"celsius": 25, "log10_per_second": {"r²SCAN+rVV10": -2.9, "rev-vdW-DF2": -3.1, "RPBE": -3.4}, "spread_in_decades": 0.2}, {"celsius": 250, "log10_per_second": {"r²SCAN+rVV10": 3.6, "rev-vdW-DF2": 3.4, "RPBE": 3.2}, "spread_in_decades": 0.2}, {"celsius": 600, "log10_per_second": {"r²SCAN+rVV10": 7.0, "rev-vdW-DF2": 6.9, "RPBE": 6.8}, "spread_in_decades": 0.1}]}, {"of": "Backwards from the path's end over saddle 2.", "rates": [{"celsius": 25, "log10_per_second": {"r²SCAN+rVV10": 7.3, "rev-vdW-DF2": 8.0, "RPBE": 7.4}, "spread_in_decades": 0.7}, {"celsius": 250, "log10_per_second": {"r²SCAN+rVV10": 9.5, "rev-vdW-DF2": 9.9, "RPBE": 9.5}, "spread_in_decades": 0.4}, {"celsius": 600, "log10_per_second": {"r²SCAN+rVV10": 10.7, "rev-vdW-DF2": 10.9, "RPBE": 10.7}, "spread_in_decades": 0.2}]}]}, "notes": ["In the surface after the step the other adsorbed F atoms are in the lowest arrangement that was relaxed for this record, so the energies to the gas include their rearranging.", "A separate search found no form of the adsorbed product that lies more than 0.05 eV below the path's end in r²SCAN+rVV10."], "states": {"about": "All of these are r²SCAN+rVV10's, unless a key names another method. An atom's number is its place in the cell, and a bonded neighbour is any atom within about 1.3 times the sum of the covalent radii, which at a saddle can be a mere contact. Energies count from the surface before the step, with any arriving gas far away. An imaginary wavenumber is from DFT's curvature along a direction that the optimiser's model gave, so its size is a lower limit. Atoms' moments are Hirshfeld's. Where a molecule has no bound empty level, its LUMO is a state of its box. A d band's centre is taken from 10 eV below the Fermi level to 5 eV above. The dipole is the whole cell's, and is positive where its positive end is on top.", "in_order": [{"state": "the surface before the step", "is": "a minimum", "energy_eV": 0.0, "lengths_Å": {"W65–F70": 3.92, "W53–F70": 2.11}, "bonded_neighbours_Å": {"W53": "F70 2.11, 10 W at 2.56 to 3.15", "W65": "F66 1.85, F67 1.97, F69 1.97, F68 1.99, W49 2.50, W64 2.87, W52 3.05, W61 3.08", "F70": "W53 2.11, W56 2.14"}, "bader_charges_e": {"W53": 0.33, "W65": 1.72, "F70": -0.72}, "work_function_eV": 5.42, "d_band_centres_from_the_fermi_level_eV": {"W53": -0.33, "W65": -0.55}, "dipole_e_Å": -0.2}, {"state": "the path's start", "is": "a minimum", "energy_eV": 0.0, "lengths_Å": {"W65–F70": 3.92, "W53–F70": 2.11}}, {"state": "saddle 1", "is": "a saddle", "energy_eV": 0.2, "lengths_Å": {"W65–F70": 3.83, "W53–F70": 1.95}, "angles_deg": {"W53–F70–W65": 82}, "imaginary_wavenumber_per_cm": 124, "bonded_neighbours_Å": {"W53": "F70 1.95, 10 W at 2.59 to 3.18", "W65": "F66 1.85, F69 1.97, F67 1.97, F68 1.99, W49 2.49, W64 2.89, W52 3.07, W61 3.09", "F70": "W53 1.95"}, "bader_charges_e": {"W53": 0.51, "W65": 1.72, "F70": -0.69}, "work_function_eV": 5.48, "dipole_e_Å": -0.24, "other_bonds_since_the_reactants": "W56–F70 parted"}, {"state": "intermediate 1", "is": "a minimum", "energy_eV": 0.09, "lengths_Å": {"W65–F70": 3.65, "W53–F70": 1.89}, "other_bonds_since_the_reactants": "W56–F70 parted"}, {"state": "saddle 2", "is": "a saddle", "energy_eV": 0.88, "lengths_Å": {"W65–F70": 2.06, "W53–F70": 2.74}, "angles_deg": {"W53–F70–W65": 124}, "imaginary_wavenumber_per_cm": 65, "bonded_neighbours_Å": {"W53": "10 W at 2.62 to 3.12", "W65": "F66 1.88, F68 1.97, F69 1.98, F67 2.04, F70 2.06, W49 2.53, W64 2.83, W61 3.01, W52 3.10", "F70": "W65 2.06, W49 2.23"}, "bader_charges_e": {"W53": 0.1, "W65": 1.99, "F70": -0.69}, "work_function_eV": 5.76, "dipole_e_Å": -0.41, "other_bonds_since_the_reactants": "W49–F70 formed, and W56–F70 parted"}, {"state": "the path's end", "is": "a minimum", "energy_eV": 0.59, "lengths_Å": {"W65–F70": 1.97, "W53–F70": 3.43}, "bonded_neighbours_Å": {"W53": "10 W at 2.62 to 3.10", "W65": "F66 1.91, F68 1.97, F70 1.97, F67 1.99, F69 2.00, W49 2.64, W64 2.64, W61 2.96, W52 2.96", "F70": "W65 1.97, W49 2.23"}, "bader_charges_e": {"W53": 0.07, "W65": 2.07, "F70": -0.67}, "work_function_eV": 6.13, "dipole_e_Å": -0.64, "other_bonds_since_the_reactants": "W49–F70 formed, and W56–F70 parted"}, {"state": "the surface after the step", "is": "a minimum", "bonded_neighbours_Å": {"W53": "F77 2.11, 10 W at 2.58 to 3.19"}, "bader_charges_e": {"W53": 0.27}, "work_function_eV": 5.33, "dipole_e_Å": -0.14}, {"state": "the leaving gas", "is": "a molecule of WF₅", "lengths_Å": {"W65–F70": 1.89}, "bonded_neighbours_Å": {"W65": "F69 1.81, F66 1.83, F67 1.83, F68 1.89, F70 1.89", "F70": "W65 1.89"}, "bader_charges_e": {"W65": 3.03, "F70": -0.64}, "moments_muB": {"molecule": 1.0, "W65": 0.77}, "homo_lumo_gap_eV": {"r²SCAN+rVV10": 0.88}}]}, "structures": {"about": "Positions in Å of the reacting groups and the atoms that hold them, with the vacuum along +z. The minima and saddles are r²SCAN+rVV10's. The slab is periodic in its plane, so two bonded atoms may be printed a cell apart.", "the path's start": "W49 3.62 5.15 12.54; W52 4.56 2.59 12.63; W53 6.31 5.15 12.62; W56 7.39 2.64 12.63; W61 0.87 5.11 12.68; W64 1.82 2.55 12.60; W65 2.96 4.12 14.72; F66 3.83 5.34 15.80; F67 1.22 5.02 14.95; F68 1.82 2.49 14.73; F69 4.39 2.78 14.89; F70 6.85 3.93 14.25", "saddle 1": "W49 3.62 5.15 12.53; W52 4.60 2.60 12.64; W53 6.33 5.14 12.70; W56 7.37 2.61 12.57; W61 0.86 5.12 12.68; W64 1.82 2.56 12.60; W65 2.97 4.15 14.72; F66 3.82 5.38 15.80; F67 1.23 5.03 14.94; F68 1.84 2.51 14.73; F69 4.40 2.81 14.90; F70 6.78 4.55 14.49", "saddle 2": "W49 3.64 5.20 12.60; W52 4.60 2.62 12.65; W53 6.37 5.13 12.57; W56 7.34 2.62 12.56; W61 0.87 5.08 12.70; W64 1.82 2.55 12.61; W65 2.86 4.10 14.74; F66 2.88 5.03 16.37; F67 1.01 4.94 14.82; F68 1.82 2.44 14.80; F69 4.31 2.76 14.86; F70 4.56 5.26 14.62", "the path's end": "W49 3.67 5.22 12.61; W52 4.58 2.67 12.69; W53 6.39 5.15 12.55; W56 7.34 2.63 12.56; W61 0.90 5.08 12.69; W64 1.81 2.52 12.61; W65 2.74 3.87 14.68; F66 2.74 3.88 16.58; F67 1.12 5.02 14.86; F68 1.65 2.24 14.81; F69 4.36 2.72 14.86; F70 3.83 5.50 14.81"}, "run_times": ["search for an adatom's site with the learned potential PET-MAD and D3(BJ), 2 runs (78 atoms): 607 to 683 s each on 16 vCPUs (AMD EPYC).", "r²SCAN+rVV10 relaxation, with the learned potential PET-MAD choosing the steps, 15 runs (72 to 78 atoms): 94 to 728 s each on 16 vCPUs (AMD EPYC, AMD EPYC 9755, Intel Xeon).", "r²SCAN+rVV10 single point, with a search for lower electronic states, 21 runs (72 to 78 atoms): 475 to 1,522 s each on 16 vCPUs (AMD EPYC, AMD EPYC 9755, Intel Xeon).", "r²SCAN+rVV10 relaxations of a molecule in the DFT code, from several shapes and spins (6 atoms): 438 s on 8 vCPUs (AMD EPYC).", "starts for a second search with the learned potential PET-MAD and D3(BJ), 2 runs (78 atoms): 225 to 316 s each on 8 vCPUs (AMD EPYC, Intel Xeon).", "searches for saddles and their ends with a learned potential, and not DFT, 9 runs (78 atoms): 35 to 140 s each on one shared H100.", "single points on a second search's paths with the learned potential PET-MAD and D3(BJ), 2 runs (78 atoms): 65 to 67 s each on 4 vCPUs (Intel Xeon).", "search for the step's paths with the learned potential PET-MAD and D3(BJ), 2 runs (78 atoms): 949 to 1,271 s each on 16 vCPUs (AMD EPYC).", "r²SCAN+rVV10 search for saddles and their ends in the DFT code, with the learned potential PET-MAD choosing the steps, 2 runs (78 atoms): 3,300 to 6,241 s each on 16 vCPUs (AMD EPYC, AMD EPYC 9755).", "relaxations with the learned potential PET-MAD and D3(BJ) (72 atoms): 470 s on 8 vCPUs (AMD EPYC).", "r²SCAN+rVV10 relaxation of a molecule in the DFT code, with the learned potential PET-MAD choosing the steps, 3 runs (6 atoms): 97 to 506 s each on 8 vCPUs (AMD EPYC, Intel Xeon).", "r²SCAN+rVV10 single point of a molecule in the DFT code, with a search for lower electronic states, 2 runs (6 atoms): 35 to 43 s each on 8 vCPUs (AMD EPYC).", "rev-vdW-DF2 single point of a molecule in the DFT code, with a search for lower electronic states (6 atoms): 64 s on 8 vCPUs (AMD EPYC).", "RPBE single point of a molecule in the DFT code, with a search for lower electronic states (6 atoms): 34 s on 8 vCPUs (AMD EPYC).", "rev-vdW-DF2 single point, with a search for lower electronic states, 2 runs (78 atoms): 671 to 759 s each on 16 vCPUs (AMD EPYC 9755).", "RPBE single point, with a search for lower electronic states, 2 runs (78 atoms): 667 to 712 s each on 16 vCPUs (AMD EPYC 9755).", "rev-vdW-DF2 single points on 3 structures in the DFT code, with a search for lower electronic states (78 atoms): 1,359 s on 16 vCPUs (AMD EPYC).", "RPBE single points on 3 structures in the DFT code, with a search for lower electronic states (78 atoms): 3,605 s on 16 vCPUs (Intel Xeon).", "r²SCAN+rVV10 force constants by finite differences in the DFT code, 7 runs (72 to 78 atoms): 453 to 4,697 s each on 16 vCPUs (AMD EPYC, AMD EPYC 9755).", "r²SCAN+rVV10 force constants by finite differences in the DFT code (6 atoms): 461 s on 8 vCPUs (AMD EPYC).", "search for paths from an adatom's other sides with the learned potential PET-MAD and D3(BJ) (78 atoms): 1,131 s on 16 vCPUs (AMD EPYC).", "relaxations with a learned potential, and not DFT (78 atoms): 1 s on one shared H100.", "r²SCAN+rVV10 rough relaxation of a proposed saddle across its mode in the DFT code, with the learned potential PET-MAD choosing the steps, 9 runs (78 atoms): 177 to 397 s each on 16 vCPUs (AMD EPYC 9755).", "r²SCAN+rVV10 rough relaxation of a proposed minimum in the DFT code, with the learned potential PET-MAD choosing the steps, 7 runs (78 atoms): 208 to 333 s each on 16 vCPUs (AMD EPYC 9755).", "rev-vdW-DF2 single points on 4 structures in the DFT code, with a search for lower electronic states (78 atoms): 2,827 s on 16 vCPUs (AMD EPYC 9755).", "RPBE single points on 4 structures in the DFT code, with a search for lower electronic states (78 atoms): 2,828 s on 16 vCPUs (AMD EPYC 9755)."]}